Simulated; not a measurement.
{"formula": "La3MnO6", "space_group": "Cmc2_1", "property": "magnetic ground state among collinear orders", "method": {"name": "r²SCAN+U (U = 1.7 eV on Mn)", "program": "dft", "known_error": "On oxides and halides with a U in our tests, it told rightly whether a magnet has a net moment or is an antiferromagnet in 158 of 184, missed measured ordered moments by 0.3 μB on average, and gave an order to 10 of 11 that really have none. Its competing phases and elements may have used any of our builds. Put on one zero, their energies agreed within 0.13 meV per atom in nine of ten, but about one magnetic run in fifty ended in another state."}, "notes": ["The moments are spins alone, and a site's is that within a sphere whose radius is about 0.4 of its atom's shortest bond.", "A label such as O3 counts that element's sites, in the structure's order.", "In our tests on oxides, the gap in r²SCAN with a U missed measured ones by 0.5 eV on average, and was about as often too wide as too narrow."], "caution": "Some of these results are doubtful; see the notes after them.", "values": {"magnetic_order": "ferromagnetic", "kind_of_order_is_decided_in_this_method": false, "net_moment_μB_per_formula_unit": 4.0, "magnetisation_T": 0.29, "site_moments_μB": {"Mn": 3.17, "O3": 0.05}, "list_of_orders": [{"order": "parallel spins", "energy_meV_per_magnetic_atom": 0}, {"order": "spins opposed in all of the Mn–Mn pairs at 5.05 Å and none at 5.80 Å", "energy_meV_per_magnetic_atom": 0.9}, {"order": "spins opposed in none of the Mn–Mn pairs at 5.05 Å and half at 5.80 Å", "energy_meV_per_magnetic_atom": 1.6}, {"order": "spins opposed in half of the Mn–Mn pairs at 5.05 Å and half at 5.80 Å", "energy_meV_per_magnetic_atom": 2.2}]}, "structure": {"cell": {"a": 9.507, "b": 11.722, "c": 5.722}, "sites": [["La", "4a", 0, 0.1054, 0], ["La", "8b", 0.199, 0.3882, 0.0379], ["Mn", "4a", 0, 0.3223, 0.5704], ["O", "4a", 0, 0.2832, 0.2483], ["O", "4a", 0, 0.4515, 0.7546], ["O", "8b", 0.1543, 0.2472, 0.7309], ["O", "8b", 0.1572, 0.0102, 0.2717]], "relaxed_in": "r²SCAN+U (U = 1.7 eV on Mn)", "starting_structure": "a calculated one from the Open Quantum Materials Database"}, "ground_state": {"method": "r²SCAN+U", "program": "dft", "energy_above_hull_meV_per_atom": 84}, "notes_on_the_results": {"notes": ["By their coarse meshes of k-points, the list's energies can be several meV off.", "The magnetic order is undecided, since the lowest states are too close to rank with confidence. One of them has opposed spins and no net moment, and the values are for another.", "This is the lowest state found from seven collinear starts. The list's distances and energies, per Mn, are from rougher runs with fewer k-points, on the structure relaxed from parallel spins. With the full k-points, and relaxed only where that promised a gain, the best other state lies 1.0 meV per Mn higher. The gap depends on the order: in r²SCAN+U and on the same k-points, another state, with opposed spins and no net moment, has a gap that is 0.15 eV wider. The list leaves out further states, from +2.5 up.", "The electrons with a U may settle in several states, and this is the lowest that a search found in this cell."]}}